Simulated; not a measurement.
{"formula": "Y6SnGe2Te3", "space_group": "C2/m", "property": "relaxed structure and formation energy", "method": {"name": "r²SCAN+rVV10", "program": "dft"}, "notes": ["A learned potential took the relaxation's first steps, and DFT finished it. No distortion of lower symmetry was looked for, except any that an order of spins or orbitals brings, so the crystal may be unstable against one.", "The values with spin–orbit coupling rest on a further run, with no atom moved. All the others leave it out.", "The hull is built from a list of measured and predicted phases of these elements, in the same method. Most of those were relaxed by a learned potential and then loosely by DFT, which in a few left the potential's cell as it was.", "In our tests the cohesive energies of 22 transition metals missed by 0.4 eV per atom on average, and a compound carries its elements' errors in proportion.", "The states at the Fermi level are averaged over about 0.1 eV.", "A label such as Y1 counts that element's sites, in the structure's order.", "Our list of phases has no other structure of this formula, so none was compared."], "structure": {"cell": {"a": 18.846, "b": 4.266, "c": 8.687, "beta": 104.04}, "sites": [["Y", "4i", 0.1656, 0, 0.1067], ["Y", "4i", 0.1744, 0, 0.5667], ["Y", "4i", 0.491, 0, 0.7522], ["Sn", "2a", 0, 0, 0], ["Ge", "4i", 0.3323, 0, 0.6642], ["Te", "2c", 0, 0, 0.5], ["Te", "4i", 0.3351, 0, 0.1673]], "relaxed_in": "r²SCAN+rVV10", "before_relaxation": {"source": "a calculated one from the Alexandria database", "space_group": "C2/m", "cell": {"a": 18.921, "b": 4.284, "c": 8.727, "beta": 104.01}, "sites": [["Y", "4i", 0.1663, 0, 0.1066], ["Y", "4i", 0.1743, 0, 0.5669], ["Y", "4i", 0.4909, 0, 0.7507], ["Sn", "2a", 0, 0, 0], ["Ge", "4i", 0.3323, 0, 0.6645], ["Te", "2c", 0, 0, 0.5], ["Te", "4i", 0.3355, 0, 0.1674]]}}, "values": {"formation_energy_eV_per_atom": -1.377, "energy_above_hull_meV_per_atom": 12, "cohesive_energy_eV_per_atom": 5.14, "band_gap_eV": 0.0, "states_at_fermi_level_per_eV_per_atom": 0.13, "unenhanced_sommerfeld_coefficient_mJ_per_K2_per_mol_of_atoms": 0.31, "density_g_per_cm3": 5.78, "volume_Å3_per_atom": 28.23, "magnetic_order": "none", "formation_energy_with_spin_orbit_eV_per_atom": -1.374, "band_gap_with_spin_orbit_eV": 0.0, "states_at_fermi_level_with_spin_orbit_per_eV_per_atom": 0.13, "dimensions_of_bonding": 3, "is_polar": false, "nearest_neighbours_Å": {"Y–Ge": 2.89, "Y–Sn": 3.01, "Y–Te": 3.09}, "neighbours": {"Y1": "2 Ge at 2.91 Å, 1 Sn at 3.03 Å and 3 Te (1 at 3.11 and 2 at 3.19 Å)", "Y2": "3 Ge (1 at 2.89 and 2 at 2.91 Å) and 3 Te (2 at 3.18 and 1 at 3.20 Å)", "Y3": "1 Ge at 2.90 Å, 2 Sn at 3.01 Å and 3 Te (2 at 3.09 and 1 at 3.18 Å)", "Sn": "6 Y (4 at 3.01 and 2 at 3.03 Å) [octahedron, angles 85 to 95°]", "Ge": "6 Y (1 at 2.89, 1 at 2.90 and 4 at 2.91 Å) [octahedron, angles 86 to 94°]", "Te1": "6 Y (4 at 3.09 and 2 at 3.20 Å) [TeY₆ octahedron, angles 84 to 96°]", "Te2": "6 Y (1 at 3.11, 3 at 3.18 and 2 at 3.19 Å) [TeY₆ octahedron, angles 83 to 96°]"}, "shortest_distances_of_other_pairs_Å": {"Y–Y": 3.95}, "lowest_mixture_of_other_formulas": [{"formula": "Y8Ge3Te5", "space_group": "R-3m", "share_of_atoms": 0.667, "formation_energy_eV_per_atom": -1.502, "structure_is_by_analogy": true}, {"formula": "Y2GeTe", "space_group": "R-3m", "share_of_atoms": 0.167, "formation_energy_eV_per_atom": -1.43, "structure_is_from": "Alexandria"}, {"formula": "YSn", "space_group": "Cmcm", "share_of_atoms": 0.167, "formation_energy_eV_per_atom": -0.891, "structure_is_by_analogy": true}], "energy_above_that_mixture_meV_per_atom": 12}, "notes_on_the_results": {"notes": ["Through its 3 Te, each Y shares edges with 3 Y, and corners with 9 Y (Y–Te–Y 83 to 180°). That count leaves out Sn and Ge.", "The formation energy is relative to hcp Y (ferromagnetic in r²SCAN+rVV10, unlike the real metal; the moments lower that metal by about 40 meV per Y atom), grey Sn, diamond Ge and trigonal Te.", "No lower state came from starting with parallel spins."], "on_the_method": {"known_error": "On compounds with a large volume per atom in our tests, it missed measured formation enthalpies by 0.06 eV per atom and volumes by 1.7% on average. Its competing phases and elements may have used any of our builds. Put on one zero, their energies agreed within 0.13 meV per atom in nine of ten, but about one magnetic run in fifty ended in another state."}}, "run_times": {"relaxation_and_ground_state": ["The learned potential PET-MAD, first guess at the structure, which DFT may not use (12 atoms): 22 s on 4 vCPUs (Intel Xeon).", "r²SCAN+rVV10 single point (12 atoms, 36 k-points, spin-polarised): 33 s on 4 vCPUs (Intel Xeon).", "r²SCAN+rVV10 single point, 4 runs (12 atoms): from 4 s (96 k-points, light settings) to 11 s (288 k-points) on 16 vCPUs (AMD EPYC), summing to 31 s.", "r²SCAN+rVV10 relaxation (12 atoms, 135 k-points, 5 steps): 14 s on 16 vCPUs (AMD EPYC).", "r²SCAN+rVV10 single point with band energies (12 atoms, 135 k-points, bands at 204 k-points): 30 s on 16 vCPUs (Intel Xeon).", "r²SCAN+rVV10 single point with density of states (12 atoms, 80 k-points, 640-point k-mesh for the density of states): 14 s on 16 vCPUs (AMD EPYC).", "r²SCAN+rVV10+SOC single point with density of states (12 atoms, 80 k-points, 640-point k-mesh for the density of states): 1.9 min on 16 vCPUs (Intel Xeon).", "Together these used 58 vCPU-minutes."]}}